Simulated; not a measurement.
{"formula": "NaCaB5O6(OH)6·5H2O", "space_group": "P-1", "property": "the elastic constants, and the bulk, shear and Young's moduli", "method": {"name": "small strains, starting from the crystal as relaxed in PBE", "program": "our DFT code", "run_in": "PBE", "as_run": ["Our DFT code strained the relaxed crystal, in PBE."], "by_quantity": ["bulk modulus: PBE, Hill's mean"], "in_general": "The cell is strained slightly along each independent direction, its atoms are relaxed, and the elastic constants are read from the stresses, in the ground state's own method and magnetic order. The moduli are Hill's means for a dense polycrystal at 0 K. They say how a perfect crystal gives at first, and nothing of when it yields or breaks. Our DFT code, VASP or ABINIT gives the forces and stresses, and our own scripts fit the constants to them. Outside our DFT code they also relax the atoms, and they correct VASP's stress for its cutoff."}, "notes": ["Our DFT code strained the relaxed crystal, in PBE."], "values": {"bulk_modulus_in_GPa": 31, "shear_modulus_in_GPa": 16, "Young's_modulus_in_GPa": 42}, "structure": {"cell": {"a": 6.712, "b": 8.892, "c": 12.968, "alpha": 104.9, "beta": 90.23, "gamma": 109.5}, "sites": [["Na", "2i", 0.2437, 0.4703, 0.0008], ["Ca", "2i", 0.3036, 0.1413, 0.5242], ["H", "2i", 0.0296, 0.787, 0.5524], ["H", "2i", 0.0924, 0.5786, 0.8389], ["H", "2i", 0.0772, 0.0802, 0.7073], ["H", "2i", 0.1024, 0.095, 0.9204], ["H", "2i", 0.1258, 0.1476, 0.1093], ["H", "2i", 0.1166, 0.3923, 0.3224], ["H", "2i", 0.1378, 0.8215, 0.819], ["H", "2i", 0.1858, 0.4278, 0.6295], ["H", "2i", 0.305, 0.0714, 0.7267], ["H", "2i", 0.3397, 0.1879, 0.9723], ["H", "2i", 0.2837, 0.5853, 0.4794], ["H", "2i", 0.3235, 0.7994, 0.091], ["H", "2i", 0.3301, 0.7927, 0.9655], ["H", "2i", 0.4299, 0.5314, 0.6423], ["H", "2i", 0.3986, 0.361, 0.8025], ["H", "2i", 0.4956, 0.4461, 0.1798], ["B", "2i", 0.1007, 0.6529, 0.2291], ["B", "2i", 0.2155, 0.7674, 0.4259], ["B", "2i", 0.2101, 0.1875, 0.2728], ["B", "2i", 0.3281, 0.9504, 0.2983], ["B", "2i", 0.4311, 0.8244, 0.7719], ["O", "2i", 0.0019, 0.4794, 0.86], ["O", "2i", 0.0588, 0.1162, 0.1722], ["O", "2i", 0.0715, 0.8405, 0.494], ["O", "2i", 0.0864, 0.6308, 0.3305], ["O", "2i", 0.1512, 0.3125, 0.3515], ["O", "2i", 0.1913, 0.1859, 0.981], ["O", "2i", 0.2109, 0.8002, 0.2092], ["O", "2i", 0.204, 0.0609, 0.3272], ["O", "2i", 0.2307, 0.1429, 0.7086], ["O", "2i", 0.2464, 0.764, 0.8199], ["O", "2i", 0.3207, 0.4303, 0.5988], ["O", "2i", 0.3355, 0.7045, 0.4888], ["O", "2i", 0.3737, 0.9025, 0.3934], ["O", "2i", 0.3906, 0.7663, 0.0246], ["O", "2i", 0.4307, 0.2623, 0.2397], ["O", "2i", 0.4686, 0.9668, 0.7417], ["O", "2i", 0.4804, 0.4651, 0.8561]], "relaxed_in": "PBE", "starting_structure": "a measured one from the Crystallography Open Database"}, "notes_on_the_results": {"notes": ["Elastic constants in GPa (atoms relaxed under strains of about 1%, x along a and y in the plane of a and b): C₁₁ = 69.2, C₁₂ = 13.4, C₁₃ = 13.6, C₂₂ = 67.0, C₂₃ = 19.8, C₃₃ = 59.4, C₄₄ = 15.2, C₅₅ = 14.3, C₆₆ = 11.1, C₁₄ = 2.9, C₁₅ = −1.1, C₁₆ = 4.6, C₂₄ = −4.4, C₂₅ = 1.2, C₂₆ = 8.4, C₃₄ = 0.5, C₃₅ = −1.8, C₃₆ = 4.0, C₄₅ = 3.3, C₄₆ = −0.6, C₅₆ = −0.8.", "A polycrystal, by Hill's mean: bulk modulus 30.7 GPa, shear modulus 16.5 GPa, Young's modulus 42.0 GPa, Poisson's ratio 0.27."]}, "run_times": {"this_calculation": ["Our DFT code, PBE relaxation in a fixed cell for the elastic constants, 13 runs (80 atoms, 30 k-points): from 19 s (1 step) to 77 s (9 steps) on 16 vCPUs, summing to 13 min."]}}